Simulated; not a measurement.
{"property": "capture of carriers at a defect's level", "host": "4H-SiC", "formula": "SiC", "space_group": "P6_3mc", "defect": "F on a site of C next to a vacancy of C", "symbol": "F_C–v_C", "level": "(+2/+1)", "lies_on": "the quasi-cubic site of C and the quasi-cubic site of C", "method": "Every value is calculated by DFT, and not measured, in our plane-wave PAW DFT code. Each is under its method's name: the screened hybrid HSE06; DD-r²SCAN, which is r²SCAN with a share of 1/ε∞ = 0.151 of unscreened exact exchange; the middle-range hybrid HISS; or plain r²SCAN, whose gap is too narrow. The cell has 160 sites, on r²SCAN's lattice, with a shifted 2×2×2 k-mesh and smooth cutoffs centred on 510 eV (HSE06 and HISS) and 570 eV (DD-r²SCAN and r²SCAN). Each charge's start came from a search of many sites, shapes and spins in r²SCAN and HSE06, on an earlier build. HSE06 relaxed those starts. To find two states that a downhill path joins, one charge's structure is then given the other charge and relaxed. Each method relaxed both states at those spins, and followed each along the line through the minima, with closed shells kept unpolarised. Lower electronic states were searched for at both minima's structures, and not at the other points. The points take a looser SCF tolerance than the default, which moved a test's energy by under 0.2 meV. Where the carrier leaves its orbital on the defect, the difference of the two curves is extended as a straight line. Levels have Kumagai and Oba's correction (Phys. Rev. B 89, 195205), and count from that method's own band edges. The ions beyond the cell are added, as a second vibration that a point charge displaces, to the relaxation energies, Huang–Rhys factors, light, barriers and cross-sections. Cross-sections follow Alkauskas, Yan and Van de Walle (Phys. Rev. B 90, 075202), on each method's anharmonic curves. All take HSE06's electron–phonon coupling with the bands within 26 meV of the edge, uncorrected for the cell's charge, and a point charge's Sommerfeld factor at HSE06's harmonic mean mass. That analysis is by our own code. There is no spin–orbit coupling, dispersion term, vibrational entropy or narrowing of the gap by vibrations.", "lab_check": {"result": "This kind missed most of the marks that were set before it was compared with measurements. Only its levels passed. The figures are HSE06's, mostly for Si, Ge and GaN, and no gate oxide or silicon nitride was checked.", "levels": "Passed in HSE06 and DD-r²SCAN, and missed in the other two. 55 of 57 were found, and missed by 0.13 eV on average (10% of the gap), and by up to 0.67. DD-r²SCAN's missed by 0.13, HISS's by 0.18 and r²SCAN's by 0.28. Differences within a host missed by 0.14 eV, which is 90% of their mean size, though those over 0.2 eV had the right sign in 93% of pairs. The only three in oxides (Ga₂O₃ and ZnO) were all about 0.4 eV too shallow (34 to 71% of their depth). HSE06's gaps of GaN and AlN are 8% too narrow, and the other hybrids' 5 to 16% too wide. Oxides' gaps may be further off.", "relaxation_energies": "Missed. 20 were too large by 0.17 eV on average (53% of the measured mean), as an offset and not a factor, and the other hybrids' were larger still. In GaN about 0.07 eV of that comes from how the measured ones are defined. Changes within a host were good to 28%, and those over 0.1 eV had the right sign in 96% of pairs. Ten phonon energies were 37% too low, largely as they leave out the ions beyond the cell.", "light": "Missed. All 16 energies were too low, by 0.45 eV on average (17%; DD-r²SCAN's missed by 12% and HISS's by 11%) and by up to 1.3 in ZnO, though changes over 0.2 eV within a host all had the right sign. Ten widths in GaN were within 11% on average, but their order was unreliable.", "cross_sections": "Missed badly. 30 of 44 got a value. The 16 that release under three times their relaxation energy were off by a median factor of 10, and by up to 10⁵. The other 14 were off by a median factor of about 6,000, and by up to 10¹⁰ or more, nearly all too low, as were all 7 at attractive centres.", "barriers": "Missed. The cross-sections' own had a value for only 11, which missed by 0.02 eV on average, or as much as their size. Of the 16 classical barriers on the curves, 8 were under 0.1 eV, and the rest were 0.12 to 2.3 eV. So a high barrier or a small cross-section here doesn't show that the real capture is slow."}, "known_error": "A random sample, of 69 levels of 25 defects, was repeated in HSE06 in a cell about twice as large, at one k-point. In gaps over 2 eV the levels moved by 0.3% of the gap on average, the relaxation energies by 1.5% of their mean and the barriers by 5% of theirs. In narrower gaps those were 1.3%, 7% and 27%, the last mostly in a few cases. Cross-sections typically moved under twofold, but at worst by over 10⁵ (in Ge). By the later, fuller set of those repeats, about one in nine distances between the minima, and one in seven Huang–Rhys factors, moved by 10% or more. Searching 26 crossings in all coordinates changed their barriers by about 20% of their mean, and lowered 5 by over 0.1 eV. In a small cell, VASP's HSE06 repeated 172 sums of the two relaxation energies to 0.3% of their mean in the wider gaps, and to 0.5% in the narrower. In one more it ended in another electronic state, and was 55% higher. A barrier that rests on an extended curve is rough. Searching 61 defects again, with three times the random moves, found a lower state at 7 of their 183 stable charges (4%).", "definitions": "Q is the mass-weighted distance along the straight line from the higher charge's minimum (x = 0) to the lower's (x = 1). A charge's relaxation energy is its energy at the other's structure above its own minimum. Its phonon energy is from the cell's curvature along Q about that minimum, and its Huang–Rhys factor counts the phonons in its relaxation. A barrier on the curves is the least classical energy at which the two states meet, with the carrier at its band's edge. Tunnelling or a crossing off the line can make a real activation energy far lower, and a repulsive centre's field adds to it. Marcus's is (released − λ)²/4λ, for the mean relaxation energy λ, where the two are within twofold. A capture is inverted if it releases more than the final charge's relaxation energy. Light's energies are vertical ones, between the level and that band's edge. They're given where they lie in the gap and both charges keep the carrier on the defect, and don't show that it glows. A width is at half height, for a Gaussian. It takes one vibration along the line for all those in the cell, and so is narrower than they would give wherever soft and stiff ones both take part. A cross-section is for direct capture by many phonons alone, into one final structure, and is the coefficient over √(3kT/m), with the density-of-states mass. It leaves out capture through excited or hydrogen-like states, other vibrations, Auger capture and light, so a real one can be far larger. The carrier is taken to be in its band, though many oxides trap holes by themselves. A host's atom between the sites, with an empty site beside it, has sometimes just swung aside by about 1 Å, with its bonds whole. A small v is a vacancy.", "notes_with_values_in_HSE06_unless_they_name_another_method": ["Some of these results are doubtful; see the notes after them."], "band_gap_eV": {"HSE06": 3.14, "DD-r²SCAN": 3.5, "HISS": 3.68, "r²SCAN": 2.61}, "level_above_valence_band_eV": {"HSE06": 1.34, "DD-r²SCAN": 1.5, "HISS": 1.67, "r²SCAN": 0.97}, "distance_between_the_minima_u½Å": {"HSE06": 1.21, "DD-r²SCAN": 1.28, "HISS": 1.32, "r²SCAN": 1.21}, "longest_move_of_an_atom_Å": {"HSE06": 0.17, "DD-r²SCAN": 0.19, "HISS": 0.2, "r²SCAN": 0.18}, "part_of_each_relaxation_energy_from_ions_beyond_the_cell_eV": 0.09, "states": [{"charge": 2, "net_spin_μB": 1, "structure_in_HSE06": "One F lies 0.38 Å from a 4-fold site of C, with 2 Si at 1.87 to 1.90 Å. A 4-fold site of C is empty, 3.40 Å from the F. Of the host's other atoms, these have drawn together: Si–Si from 3.08 to 2.34 Å.", "relaxation_energy_eV": {"HSE06": 0.47, "DD-r²SCAN": 0.5, "HISS": 0.55, "r²SCAN": 0.44}, "phonon_energy_meV": {"HSE06": 46, "DD-r²SCAN": 46, "HISS": 46, "r²SCAN": 45}, "Huang_Rhys_factor": {"HSE06": 9.0, "DD-r²SCAN": 9.6, "HISS": 11.0, "r²SCAN": 8.6}}, {"charge": 1, "net_spin_μB": 0, "structure_in_HSE06": "One F lies 0.38 Å from a 4-fold site of C, with 2 Si at 1.85 to 1.93 Å. A 4-fold site of C is empty, 3.41 Å from the F. Of the host's other atoms, these have drawn together: Si–Si from 3.08 to 2.30 Å, Si–Si from 3.08 to 2.43 Å and Si–Si from 3.08 to 2.43 Å.", "relaxation_energy_eV": {"HSE06": 0.51, "DD-r²SCAN": 0.55, "HISS": 0.6, "r²SCAN": 0.5}, "phonon_energy_meV": {"HSE06": 52, "DD-r²SCAN": 52, "HISS": 52, "r²SCAN": 51}, "Huang_Rhys_factor": {"HSE06": 8.9, "DD-r²SCAN": 9.7, "HISS": 10.0, "r²SCAN": 8.7}}], "electron_capture": {"reaction": "F_C–v_C(+2) + e⁻ → F_C–v_C(+1)", "centre": "attractive", "energy_released_eV": {"HSE06": 1.8, "DD-r²SCAN": 2.0, "HISS": 2.01, "r²SCAN": 1.64}, "barrier_rests_on_an_extended_curve_in": "HSE06, DD-r²SCAN, HISS and r²SCAN", "barrier_on_the_curves_eV": {"r²SCAN": "0.6 to 1.0, by where the extension begins"}, "Marcus's_barrier_eV": {"HSE06": 0.87, "DD-r²SCAN": 1.04, "HISS": 0.91, "r²SCAN": 0.73}, "emitted_light_eV": {"HSE06": 1.29, "DD-r²SCAN": 1.45, "HISS": 1.42, "r²SCAN": 1.15}, "its_width_at_0_K_eV": {"HSE06": 0.41, "DD-r²SCAN": 0.42, "HISS": 0.44, "r²SCAN": 0.4}, "absorbed_light_that_frees_the_carrier_eV": {"HSE06": 2.27, "DD-r²SCAN": 2.5, "HISS": 2.56, "r²SCAN": 2.08}, "doubts_on_the_cross_section": "In HSE06 the capture releases over three times its relaxation energy, where one vibration gives far too little, and other routes usually take over. An attractive centre often captures much faster through its hydrogen-like states.", "direct_multiphonon_cross_section_at_300_K_cm²": {"HSE06": 4.6e-20, "DD-r²SCAN": 3.8e-21, "HISS": 1.2e-20}, "its_range_among_the_hybrids_in_decades": 1.1, "in_HSE06": {"coupling_eV_per_u½Å": 0.025, "coupling_taken_at": "F_C–v_C(+1)", "Sommerfeld_factor_at_300_K": 19.0, "coefficient_at_300_K_cm³_per_s": 9.1e-13, "cross_section_cm²": {"150 K": 2.9e-20, "450 K": 1.3e-19}, "its_activation_energy_near_300_K_eV": 0.05}}, "hole_capture": {"reaction": "F_C–v_C(+1) + h⁺ → F_C–v_C(+2)", "centre": "repulsive", "energy_released_eV": {"HSE06": 1.34, "DD-r²SCAN": 1.5, "HISS": 1.67, "r²SCAN": 0.97}, "Marcus's_barrier_eV": {"HSE06": 0.36, "DD-r²SCAN": 0.45, "HISS": 0.52, "r²SCAN": 0.13}, "emitted_light_eV": {"HSE06": 0.87, "DD-r²SCAN": 1.0, "HISS": 1.12, "r²SCAN": 0.52}, "its_width_at_0_K_eV": {"HSE06": 0.39, "DD-r²SCAN": 0.39, "HISS": 0.4, "r²SCAN": 0.37}, "absorbed_light_that_frees_the_carrier_eV": {"HSE06": 1.85, "DD-r²SCAN": 2.05, "HISS": 2.26, "r²SCAN": 1.46}, "direct_multiphonon_cross_section_at_300_K_cm²": {"HSE06": 9e-21, "DD-r²SCAN": 1.1e-21, "HISS": 2.1e-22, "r²SCAN": 7.8e-19}, "its_range_among_the_hybrids_in_decades": 1.6, "in_HSE06": {"coupling_eV_per_u½Å": 0.037, "coupling_taken_at": "F_C–v_C(+2)", "Sommerfeld_factor_at_300_K": 0.0028, "coefficient_at_300_K_cm³_per_s": 8.2e-14, "cross_section_cm²": {"150 K": 9.5e-22, "450 K": 3.9e-20}, "its_activation_energy_near_300_K_eV": 0.09}}, "agreement_between_methods": {"the_level_lies": {"in the gap's lower half": "HSE06, DD-r²SCAN, HISS and r²SCAN"}, "the_lower_barrier_on_the_curves_is": {"the hole's": "HSE06 and DD-r²SCAN", "the electron's": "HISS"}, "the_electron's_capture_is": {"inverted": "HSE06, DD-r²SCAN, HISS and r²SCAN"}, "the_hole's_capture_is": {"inverted": "HSE06, DD-r²SCAN, HISS and r²SCAN"}, "range_of_λ_among_the_hybrids_as_percent_of_its_mean": 15}, "atoms_in_HSE06": {"orbital_that_takes_the_carrier": "By Löwdin's projections at x = 0.5 and one k-point, which can make like atoms differ, it has 23% on Si3 (mostly p), 21% on Si5 (mostly p), 9% on Si1 (mostly p), 8% on C1 (mostly p) and 7% on C2 (mostly p), and 6% on the half of the atoms that is furthest from the defect.", "bonds_and_near_distances_that_change_most_Å_from_+2_to_+1": ["Si3–Si1 2.627 → 2.426", "Si5–Si1 2.613 → 2.429", "Si1–C1 2.037 → 2.164", "Si1–C2 2.011 → 2.125", "Si6–Si5 3.263 → 3.181", "Si6–Si3 3.233 → 3.160", "Si3–C3 1.908 → 1.953", "Si6–Si1 2.345 → 2.304"], "shortest_distances_between_a_vacancy's_neighbours_Å": ["Si–Si 2.34 → 2.30 (3.08 in the perfect crystal)", "Si–Si 2.61 → 2.43 (3.08 in the perfect crystal)", "Si–Si 2.63 → 2.43 (3.08 in the perfect crystal)", "Si–Si 3.20 → 3.19 (3.08 in the perfect crystal)", "Si–Si 3.23 → 3.16 (3.08 in the perfect crystal)", "Si–Si 3.26 → 3.18 (3.08 in the perfect crystal)"], "columns": "atom | place at x = 0, in Å from the defect's middle | move to x = 1, in Å | moments at x = 0 and 1, in μB", "nearest_atoms": ["F1 | -1.70 0.09 0.06 | -0.01 -0.01 0.00 | 0.00 0.00", "Si1 | 0.93 -0.85 0.45 | 0.06 0.14 -0.09 | 0.12 0.00", "Si2 | -3.09 -1.03 0.63 | 0.01 0.00 0.00 | 0.00 0.00", "Si3 | 1.61 1.68 0.65 | -0.02 -0.07 0.04 | 0.21 0.00", "Si4 | -1.43 1.88 0.64 | 0.01 0.01 0.01 | 0.00 0.00", "Si5 | 1.60 -0.15 -1.97 | 0.00 -0.06 0.04 | 0.18 0.00", "Si6 | 3.25 -1.11 0.68 | 0.00 0.03 -0.02 | 0.04 0.00", "C1 | 0.25 -0.92 2.37 | -0.01 0.00 0.01 | 0.04 0.00", "C2 | 0.25 -2.67 -0.09 | -0.01 0.01 -0.01 | 0.04 0.00", "C3 | 3.18 2.52 -0.04 | -0.01 -0.01 0.01 | 0.01 0.00"]}, "curves_in_HSE06": {"columns": "x | Q in u½Å | the cell's energy in eV above its own minimum, of F_C–v_C(+2) | of F_C–v_C(+1). Brackets mark a point that the curve leaves out, as one charge's electrons are changing their state there or before it, and a dash one that wasn't obtained.", "points": ["-3.68 | -4.45 | 3.731 | –", "-2.02 | -2.44 | 1.150 | –", "-1.28 | -1.55 | 0.586 | (1.652)", "-0.61 | -0.74 | 0.137 | 1.025", "0.00 | 0.00 | 0.000 | 0.426", "0.25 | 0.30 | 0.024 | 0.246", "0.50 | 0.60 | 0.095 | 0.113", "0.75 | 0.91 | 0.214 | 0.029", "1.00 | 1.21 | 0.382 | 0.000", "1.55 | 1.88 | 0.924 | 0.155", "2.08 | 2.52 | 1.658 | 0.621", "2.59 | 3.13 | (2.614) | 1.420", "3.10 | 3.76 | (3.895) | 2.618"]}, "host_crystal": {"primitive_cell_Å": ["3.0779 0.0000 0.0000", "-1.5390 2.6655 0.0000", "0.0000 0.0000 10.0772"], "supercell_matrix": [[0, 4, 0], [2, -1, -1], [-5, -2, 0]], "nearest_image_Å": 12.3, "means_over_directions_in_r²SCAN": {"optical_permittivity": 6.64, "static_permittivity": 10.0, "mean_longitudinal_optical_phonon_meV": 121}, "masses_of_one_band_and_valley_in_HSE06": {"electron": {"density_of_states": 0.35, "harmonic_mean": 0.34}, "hole": {"density_of_states": 1.6, "harmonic_mean": 0.68}}}, "notes_on_the_results": {"notes_with_values_in_HSE06_unless_they_name_another_method": ["This F_C–v_C(+1) lies 0.09 eV above the lowest that was found at that charge, which lies on the hexagonal site of C and the quasi-cubic site of C. The level between the two charges' lowest states, which needs a change of site, is at 1.25 eV from the valence band's edge.", "In r²SCAN the range of the electron's barrier includes an extension from a point at which two orbitals seem to mix, which tends to be too high."]}, "run_times": ["HSE06 relaxation and search for lower electronic states in our DFT code, 4 runs (159 atoms): 24 to 30 s each on one H100.", "HSE06 in our DFT code: both charges' relaxations, the points of both curves, and the searches for lower electronic states (159 atoms): 222 s on one H100.", "HSE06 relaxation of the perfect supercell, and band edges in the primitive cell, in our DFT code (160 atoms): 17 s on one H200.", "HSE06 electron–phonon couplings with the band edges in our DFT code (159 atoms): 147 s on one H100.", "DD-r²SCAN in our DFT code: both charges' relaxations, the points of both curves, and the searches for lower electronic states (159 atoms): 319 s on one H100.", "DD-r²SCAN relaxation of the perfect supercell, and band edges in the primitive cell, in our DFT code (160 atoms): 17 s on one H200.", "HISS in our DFT code: both charges' relaxations, the points of both curves, and the searches for lower electronic states (159 atoms): 279 s on one H100.", "HISS relaxation of the perfect supercell, and band edges in the primitive cell, in our DFT code (160 atoms): 24 s on one H200.", "r²SCAN in our DFT code: both charges' relaxations, the points of both curves, and the searches for lower electronic states (159 atoms): 1,483 s on 32 vCPUs (AMD EPYC 9755).", "r²SCAN relaxation of the perfect supercell, and band edges in the primitive cell, in our DFT code (160 atoms): 28 s on 32 vCPUs (AMD EPYC)."]}